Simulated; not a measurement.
{"formula": "ScVO4", "space_group": "I4_1/a", "property": "point defect", "of": {"defect": "Fe on Sc's site"}, "method": {"name": "HSE06 supercell at one k-point, with the atoms held where r²SCAN left them after a search in PBEsol, and corrected for its size, with a higher spin's energy counted from its closed shell's by a second code", "program": "VASP 6.6.1, with our DFT code for the band gap and the permittivities, our DFT code for the energy of a higher spin against its closed shell, and pydefect 0.10.1 for the correction", "known_error": "Twelve levels of V to Ni in five semiconductors, none an oxide or halide, lay 0.2 eV too near the valence band on average and up to 0.75. None of those checks against measurement had a state whose energy was counted from its closed shell's by a second code, as one is here."}, "notes": ["Charges from +3 to −3 were calculated, in a supercell of 96 atoms whose images lie 9.7 Å apart. There, at one mean-value k-point, away from Γ, VASP relaxed 35 defect structures with PBEsol, and then, with r²SCAN, the best at each charge that the defect held. A relaxation stops, often at its first step in the second functional, once it is predicted to gain under 4 meV more in the first or 8 meV in the second, and that gain is counted. One that runs out of steps may have up to 50 meV left. The size correction (after Kumagai and Oba) uses a static permittivity of 16 to 25 by axis.", "VASP then ran HSE06 on six of the defect's structures and on the perfect cell, with the atoms held. Those are the states that were stable in r²SCAN or might become so, and the hybrid hasn't tested any other charge. The valence-band top is the perfect cell's highest level, moved by r²SCAN's step from its k-point to the true top, and the gap of 4.0 eV is HSE06's by our DFT code.", "Where Fe has a partly filled d or f shell, its levels are less sure, since its structures and spins are r²SCAN's, and a hybrid too can misplace such a shell.", "In such a compound of V, HSE06's gap may be too wide as well as too narrow, and the levels' depths err with it.", "The remaining notes are on the crystal's structure and ground state.", "In our tests on thirteen oxides of pentavalent V, the gap in r²SCAN was from 13% narrower than the measured one to 30% wider, and more often wider."], "caution": "Some of these results are doubtful; see the notes after them.", "values": {"host_band_gap_eV": 3.98, "stable_charges": [3, 0, -1], "further_charges_may_be_stable": true, "transition_levels": [{"charges": "+3/0", "above_valence_band_eV": 0.51, "below_conduction_band_eV": 3.46}, {"charges": "0/-1", "above_valence_band_eV": 2.44, "below_conduction_band_eV": 1.54}]}, "structure": {"origin_choice": 2, "cell": {"a": 4.851, "c": 10.621}, "sites": [["Sc", "4a", 0, 0.25, 0.125], ["V", "4b", 0, 0.25, 0.625], ["O", "16f", 0.1617, 0.0111, 0.2928]], "relaxed_in": "r²SCAN", "starting_structure": "a calculated one from the Open Quantum Materials Database"}, "ground_state": {"method": "r²SCAN", "program": "our DFT code", "energy_above_hull_meV_per_atom": 24, "magnetic_order": "none"}, "notes_on_the_results": {"notes": ["As the Fermi level rises through the gap, the defect's charge goes from +3 to 0, then −1. (+3/0) lies 0.51 eV above the valence-band top and 3.46 eV below the conduction-band bottom. It takes more than one electron at once (negative U), and there the charge +2 lies 1.29 eV higher and +1 lies 0.63 eV higher. (0/−1) lies 2.44 eV above the valence-band top and 1.54 eV below the conduction-band bottom.", "At a charge of −1, with four unpaired electrons and 94% of the atoms' spin on one Fe, it has 8 O at 2.17 to 2.29 Å, where Sc had 8 O at 2.19 to 2.27 Å. At a charge of 0, with five unpaired electrons and 87% of the atoms' spin on one Fe, it has 8 O at 2.07 to 2.30 Å, where Sc had 8 O at 2.19 to 2.27 Å. At a charge of +3, with two unpaired electrons and 90% of the atoms' spin on one Fe, it has 6 O at 1.82 to 1.98 Å, where Sc had 8 O at 2.19 to 2.27 Å (of which 2 O are now 2.64 to 3.04 Å away), and lies 0.6 Å off the site, and one O atom has moved 0.8 Å towards the defect's site.", "Where a closed shell's last filled and first empty orbitals lay close in energy and were at least partly localised, our DFT code relaxed it in r²SCAN both without spin and as a triplet. For the charge of +3, where they lay 0.24 eV apart, the triplet was then relaxed in VASP too, and there it lies 1.03 eV lower than the closed shell, and so takes its place. Our DFT code then ran HSE06 on both spins, each held at its own structure in r²SCAN. The higher spin's energy is VASP's for the closed shell plus our DFT code's difference, and its atoms' spins are our DFT code's, by Hirshfeld's partition. In HSE06 the triplet at +3 is 1.26 eV lower than the closed shell, and takes its place. No state with opposed spins and no net moment was sought.", "At a charge of −2, HSE06 leaves a force of 2.7 eV/Å, net of any in the perfect cell, on an atom of a localised state that misses being stable by 0.00 eV, so that state might gain up to some tenths of an eV by relaxing.", "No charge more positive than +3 was calculated, though it may reach one, so a level may be missing. Only the nearest neighbours are listed, so longer bonds may be left out.", "The remaining notes are on the crystal's structure and ground state.", "The crystal lies 24 meV per atom above another structure of this formula, a measured one (COD 4501809) in space group I4_1/amd."]}, "run_times": {"this_property": ["Our DFT code, r²SCAN single point (12 atoms, 75 k-points): 4 s on 4 vCPUs (AMD EPYC).", "Our DFT code, HSE06 single point with band energies (12 atoms, 75 k-points, bands at 1 k-point): 24 s on 16 vCPUs (AMD EPYC).", "Our DFT code, r²SCAN single point with band energies (12 atoms, 147 k-points, bands at 4 k-points): 6 s on 4 vCPUs (AMD EPYC).", "Our DFT code, r²SCAN DFPT Γ-point phonons, permittivity and Born charges with their ground state (12 atoms, 128 k-points, further k-points of its own for the field's response): 15 s on 16 vCPUs (AMD EPYC).", "pydefect, finite-size charge corrections, 44 runs: 2 to 5 s each on 4 vCPUs, summing to 2.0 min.", "Our DFT code, r²SCAN relaxation of a supercell's atoms, to compare its spins, 2 runs (96 atoms, 1 k-point): 10 min (5 steps) and 41 min (spin-polarised, 7 steps) on 4 vCPUs (Intel Xeon).", "Our DFT code, HSE06 single point of a supercell, to compare its spins, 2 runs (96 atoms, 1 k-point): 5.4 min and 38 min (spin-polarised) on 4 vCPUs (Intel Xeon).", "Its runs, timed or not, include those on the perfect crystal, and the semilocal search for the defect's structures."]}}